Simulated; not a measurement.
{"formula": "Ta6IrSb", "space_group": "Pm-3", "property": "Bader charges", "method": {"name": "r²SCAN, with Bader's analysis of the density", "program": "our DFT code", "known_error": "In our tests on over 100 crystals, our DFT code's and VASP's mean charges of an element differed by 0.01 e in the median, and by about 0.3 e at most, in perchlorates, where our DFT code's match a calculation with all the electrons."}, "notes": ["A Bader charge is not an oxidation state: in a salt it's usually smaller, and in an alloy it also counts how the atoms share the space.", "Our own script averages the atoms' charges, and gives any maximum of the density on a bond between two like atoms of a non-metal or metalloid to those atoms.", "Electrons between the atoms, as in an electride, count as an atom's unless the density has a maximum there.", "The values leave out spin–orbit coupling."], "caution": "The crystal's structure or ground state is in some doubt; see the notes after the results.", "values": {"mean_charges_e": {"Ta": 0.56, "Ir": -2.2, "Sb": -1.18}, "mean_basin_volumes_Å3": {"Ta": 16.0, "Ir": 23.5, "Sb": 22.1}}, "structure": {"cell": {"a": 5.212}, "sites": [["Ta", "6f", 0.246, 0, 0.5], ["Ir", "1a", 0, 0, 0], ["Sb", "1b", 0.5, 0.5, 0.5]], "relaxed_in": "r²SCAN", "starting_structure": "a calculated one from the Open Quantum Materials Database"}, "ground_state": {"method": "r²SCAN", "program": "our DFT code", "energy_above_hull_meV_per_atom": 88, "magnetic_order": "none"}, "notes_on_the_results": {"notes": ["The remaining notes are on the crystal's structure and ground state.", "Spin–orbit coupling takes the ground state's density of states at the Fermi level from 0.74 to 0.33 per eV per atom. So large a change may come from a sharp peak, and is then unreliable."]}, "run_times": {"this_property": ["Our DFT code, r²SCAN single point with Bader charges (8 atoms, 686 k-points): 38 s on 4 vCPUs (Intel Xeon)."]}}